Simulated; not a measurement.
{"fragment": "CHCHCHC", "formula": "C4H3", "face": "Rh(111)", "about": "Part of a network of reactions for the thermal atomic layer deposition of Rh on itself. The slab was cut from the crystal at rev-vdW-DF2's lattice (a = 3.811 Å), and is 6.6 Å thick, with its lowest 50% of atoms held. In rev-vdW-DF2's tests of this slab with Cl, CO and an adatom, a finer k-mesh than the energies' moved an energy of adsorption by up to 0.01 eV (0.6%), a wider cell (where the site was the same) by 0.04 eV (2.1%), and more held layers by 0.06 eV (3.0%), where the percentages are of those energies' mean size. The clean slab has no moment in rev-vdW-DF2, but r²SCAN+rVV10 has a magnetic state that is 3 meV an atom lower, which isn't used.", "method": "Plane-wave PAW DFT. rev-vdW-DF2 made the structures and vibrations, from starts that learned potentials proposed, and r²SCAN+rVV10, optB88-vdW and RPBE are single points on those structures. optB88-vdW is close kin to rev-vdW-DF2, so their agreement shows little, and RPBE has no dispersion, so it binds large fragments too weakly. A star marks what is adsorbed. Each fragment is alone in its cell on a clean face, where a film that grows is crowded and rough. Energies are electronic, with no zero-point energy unless they say so. The slab is Rh64, with its lowest 32 atoms held, in a cell of 1.01 nm² by 22.5 Å, with a dipole correction. Its k-mesh is 2×2 shifted for structures and 3×3 shifted for energies, which are extrapolated from a Gaussian smearing of 0.2 eV. Each energy had a search for lower electronic states. rev-vdW-DF2's also tested for a magnet, and the other methods have spin only where it found one. Free molecules and solids were relaxed in rev-vdW-DF2 too, in cells and meshes of their own, and each method has one cutoff for them and the slab. Atoms count as bonded within 1.22 times the sum of their covalent radii plus 0.1 Å, and hollows of different stacking aren't told apart. Wavenumbers are with the slab held still, so by the reduced mass the stretch of a bond to one of its atoms is too low, by up to about half where that atom is much the lighter.", "search": "The learned potential PET-MAD relaxed 112 starts, which were made by docking it at random sites. It then tried 64 changes to the lowest. Another learned potential relaxed 144 more starts. DFT relaxed 5 of the proposed structures.", "known_errors": ["Against 9 binding energies of H, O and small molecules on Ru, Rh and Ir, derived from measurements, the mean absolute error was 0.33 eV (29% of the mean size) in rev-vdW-DF2, 0.49 (43%) in r²SCAN+rVV10, 0.33 (29%) in optB88-vdW and 0.29 (25%) in RPBE. In rev-vdW-DF2, all of them were too strong. RPBE's error is mostly that of NH₃ and two alkanes, which it binds too weakly or not at all. In rev-vdW-DF2, 7 differences between them of over 0.2 eV (0.61 on average) were 25% off, and 100% had the right sign. So rev-vdW-DF2 missed our pass mark (0.2 eV and 25%, with differences under 50% off and 85% right in sign). Trends between faces are barely tested. No measured case had a halogen, a precursor or a large ligand, or was on Mo or a compound.", "A random 75 early fragments were searched again, about three times as hard and from another seed. In rev-vdW-DF2 that found a state over 0.1 eV lower (3% of a mean formation energy) in 6 of them, by at most 0.8 eV. The larger ones among them had had about 50 to 65 starts on PET-MAD, where later ones have 112."], "first_starts_that_became_something_else_on_PET-MAD": {"cyclo[CCHCHCH]*": 5, "CHCCHC* + H*": 2, "cyclo[CCH(CH)CH]*": 1}, "formation_energy_eV": {"reaction": "4 CH4(g) → CHCHCHC* + 6.5 H2(g)", "rev-vdW-DF2": 3.7, "r²SCAN+rVV10": 4.01, "optB88-vdW": 3.88, "RPBE": 5.26, "range": "1.56 eV, 37% of their mean size (0.31 eV without RPBE)", "signs": "agree"}, "in_rev-vdW-DF2": {"bonded": "C to 3 Rh (×2); C to 1 Rh (×2)", "bonds_to_the_slab_Å": {"C1–Rh(s)": [1.94, 2.0, 2.03], "C2–Rh(s)": [2.21], "C4–Rh(s)": [2.27], "C6–Rh(s)": [2.05, 2.1, 2.28]}, "own_bonds_Å": {"C1–C2": 1.43, "C2–H3": 1.09, "C2–C4": 1.46, "C4–H5": 1.09, "C4–C6": 1.44, "C6–H7": 1.12}, "bader_charge_e": -0.52, "bader_charges_e": {"C1": -0.33, "C2": -0.05, "H3": 0.07, "C4": -0.05, "H5": 0.06, "C6": -0.28, "H7": 0.06}, "work_function_eV": {"clean": 5.43, "with_it": 4.82}, "d_band_centre_of_the_bonded_atoms_when_clean_eV": -1.77, "largest_move_of_a_slab_atom_Å": 0.17, "wavenumbers_cm-1": "176 234 321 346 430 462 504 512 683 724 769 844 948 1039 1101 1142 1288 1329 2736 3044 3067", "poses_and_their_eV_above_it_on_the_structures_mesh": [["C to 3 Rh (×2); C to 1 Rh (×2)", 0.0], ["C to 3 Rh (×2); C to 1 Rh (×2)", 0.05], ["C to 3 Rh; C to 1 Rh (×2); C to 2 Rh", 0.18], ["C to 3 Rh; C to 1 Rh (×2); C to 2 Rh", 0.22], ["C to 3 Rh; C to 1 Rh (×2)", 0.48]], "structure_Å": "C1 0.00 0.00 1.25; C2 -1.14 -0.12 2.11; H3 -1.28 -0.94 2.82; C4 -1.90 1.11 2.21; H5 -2.65 1.23 3.01; C6 -1.32 2.25 1.55; H7 -1.35 3.23 2.09; Rh(s) -1.42 -0.80 0.03; Rh(s) 0.03 1.66 0.13; Rh(s) 1.37 -0.78 0.12; Rh(s) -2.75 1.58 0.16; Rh(s) -1.37 3.95 0.02"}, "run_times": ["a search for a fragment's poses with the learned potential PET-MAD (71 atoms): 316 s on 16 vCPUs (AMD EPYC).", "relaxations with a learned potential, and not DFT (71 atoms): 21 s on one shared H100.", "rev-vdW-DF2 relaxation of a slab, 6 runs (64 to 71 atoms): 27 to 125 s each on 16 vCPUs (AMD EPYC).", "rev-vdW-DF2 single point on a slab, with a search for lower electronic states, 3 runs (64 to 71 atoms): 21 to 314 s each on 16 vCPUs (AMD EPYC).", "r²SCAN+rVV10 single point on a slab, with a search for lower electronic states, 2 runs (64 to 71 atoms): 103 to 182 s each on 16 vCPUs (AMD EPYC).", "optB88-vdW single point on a slab, with a search for lower electronic states, 2 runs (64 to 71 atoms): 43 to 79 s each on 16 vCPUs (AMD EPYC).", "RPBE single point on a slab, with a search for lower electronic states, 2 runs (64 to 71 atoms): 26 to 49 s each on 16 vCPUs (AMD EPYC).", "rev-vdW-DF2 force constants of an adsorbate by finite differences in the DFT code, 2 runs (71 atoms): 330 to 408 s each on 16 vCPUs (AMD EPYC)."]}